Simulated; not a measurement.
{"formula": "FeP2TeO8", "space_group": "P-1", "property": "band gap", "method": {"name": "HSE06, without phonons or spin–orbit coupling, but for the values that name the coupling", "program": "dft", "known_error": "In our tests on 44 magnetic insulators of 3d metals, HSE06 missed the measured gap, mostly an edge of absorption, by 0.7 eV on average, and was usually too wide."}, "notes": ["Whether the gap is direct is judged in the zone of the magnetic cell, which is twice as large as the crystal's primitive cell and folds its bands.", "Excitations within a partly filled d shell can absorb light far below this gap.", "That is with the moments along c, and is only an estimate, since a magnet's band edges may be other states in the two methods.", "The remaining notes are on the crystal's structure and ground state.", "r²SCAN+U can choose the wrong magnetic order, or give one to a crystal that really has none."], "structure": {"cell": {"a": 4.92, "b": 7.073, "c": 9.824, "alpha": 88.54, "beta": 82.3, "gamma": 88.83}, "sites": [["Fe", "2i", 0.071, 0.1864, 0.2717], ["P", "2i", 0.1076, 0.7499, 0.3956], ["P", "2i", 0.3629, 0.7203, 0.9121], ["Te", "2i", 0.4123, 0.2822, 0.8037], ["O", "2i", 0.1101, 0.75, 0.5478], ["O", "2i", 0.1813, 0.2902, 0.6373], ["O", "2i", 0.2154, 0.8824, 0.8491], ["O", "2i", 0.2416, 0.9245, 0.3177], ["O", "2i", 0.2622, 0.5363, 0.845], ["O", "2i", 0.2767, 0.6973, 0.0699], ["O", "2i", 0.3173, 0.5904, 0.3293], ["O", "2i", 0.3275, 0.2671, 0.1104]], "relaxed_in": "r²SCAN+U (U = 2.5 eV on Fe)", "starting_structure": "a calculated one from the Alexandria database"}, "values": {"band_gap_eV": 3.1, "gap_type": "direct", "least_direct_gap_eV": 3.1, "band_gap_with_spin_orbit_eV": 3.03, "sizes_of_the_largest_moments_within_atomic_spheres_μB": {"Fe": 3.33}}, "ground_state": {"method": "r²SCAN+U", "program": "dft", "energy_above_hull_meV_per_atom": 46, "band_gap_eV": 2.57, "band_gap_with_spin_orbit_eV": 2.5, "magnetic_order": "antiferromagnetic"}, "notes_on_the_results": {"notes": ["The gap with spin–orbit coupling is HSE06's, less the 0.07 eV that the coupling takes from the gap in r²SCAN+U on this structure."]}, "run_times": {"this_property": ["HSE06 single point with band energies (48 atoms, 18 k-points, bands at 7 k-points, spin-polarised): 2.6 min on 32 vCPUs (AMD EPYC)."]}}